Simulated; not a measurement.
{"series": "Splitting the dimer of MFCl2, in the gas", "what_changes": "the central atom, M", "about": "These values are gathered from the members' own records, and the series may have further members that aren't given here. A pair of members is compared in the methods that have both. The methods disagree on it if two put it in opposite orders, each by more than any stated margin, and it's otherwise too close to tell if one is within that margin. Signs are counted likewise. A percentage is null where the mean size is within the margin. Agreement between methods doesn't show that they're right.", "quantities": [{"quantity": "the reaction's enthalpy at 298 K, in kJ/mol", "methods_and_checks": ["Single points, in Gaussian bases, on PBE0-D3(BJ) structures, with shared vibrational and spin–orbit terms. CCSD(T) is in a triple-zeta basis, with MP2's correction to quadruple zeta. A member may never have been made. The check that follows covers only the members that are marked as within it. On 20 measured enthalpies of splitting dimers (halides of Li, Na, K, Al, Ga, In, Sn and Fe, and Al2Me6), ωB97M-V is off by a mean of 5 kJ/mol (3.1%), and passes the marks that were set beforehand."], "members": [{"member": "BFCl2", "note": "The lowest dimer found is a loose pair, with no bonded bridge.", "ωB97M-V": 7.3, "PBE0-D3(BJ)": 6.2, "r²SCAN-D4": 6.5, "ωB97M(2)": 5.6, "CCSD(T)": 5.7}, {"member": "AlFCl2", "note": "It's within the check. The dimer is bridged by 2 F.", "ωB97M-V": 189.1, "PBE0-D3(BJ)": 186.3, "r²SCAN-D4": 193.8, "ωB97M(2)": 185.7, "CCSD(T)": 191.4}, {"member": "GaFCl2", "note": "It's within the check. The dimer is bridged by 2 F.", "ωB97M-V": 159.3, "PBE0-D3(BJ)": 150.0, "r²SCAN-D4": 161.8, "ωB97M(2)": 158.6, "CCSD(T)": 162.3}, {"member": "InFCl2", "note": "It's within the check. The dimer is bridged by 2 F.", "ωB97M-V": 196.6, "PBE0-D3(BJ)": 184.3, "r²SCAN-D4": 196.9, "ωB97M(2)": 197.4, "CCSD(T)": 199.7}], "agreement": {"margin": 4.0, "all methods": {"on_each_member's_sign": {"agree": 4, "disagree": 0}, "on_each_pair's_order": {"agree": 5, "disagree": 0, "too_close_to_tell": 1}}, "PBE0-D3(BJ) against ωB97M-V": {"on_each_member's_sign": {"agree": 4, "disagree": 0}, "on_each_pair's_order": {"agree": 5, "disagree": 0, "too_close_to_tell": 1}, "mean_difference": -6.37, "mean_absolute_difference_as_percent_of_the_mean_size": 4.6, "mean_absolute_difference_in_changes_between_members_as_percent_of_their_mean_size": 6.7}, "r²SCAN-D4 against ωB97M-V": {"on_each_member's_sign": {"agree": 4, "disagree": 0}, "on_each_pair's_order": {"agree": 5, "disagree": 0, "too_close_to_tell": 1}, "mean_difference": 1.68, "mean_absolute_difference_as_percent_of_the_mean_size": 1.5, "mean_absolute_difference_in_changes_between_members_as_percent_of_their_mean_size": 3.1}, "ωB97M(2) against ωB97M-V": {"on_each_member's_sign": {"agree": 4, "disagree": 0}, "on_each_pair's_order": {"agree": 6, "disagree": 0}, "mean_difference": -1.25, "mean_absolute_difference_as_percent_of_the_mean_size": 1.2, "mean_absolute_difference_in_changes_between_members_as_percent_of_their_mean_size": 2.3}, "CCSD(T) against ωB97M-V": {"on_each_member's_sign": {"agree": 4, "disagree": 0}, "on_each_pair's_order": {"agree": 6, "disagree": 0}, "mean_difference": 1.7, "mean_absolute_difference_as_percent_of_the_mean_size": 1.8, "mean_absolute_difference_in_changes_between_members_as_percent_of_their_mean_size": 2.5}}}]}